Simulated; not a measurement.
{"subject": "Segregation of Ti in place of Si to the Σ5 (310)[001] symmetric tilt boundary of CoSi2 (fluorite)", "series": ["Guests in place of Si at the Σ5 (310)[001] symmetric tilt boundary of CoSi2 (fluorite), in which the guest changes", "Ti in place of Si at the grain boundaries of CoSi2 (fluorite), in which the boundary changes"], "method": "Plane-wave PAW r²SCAN, at a cutoff of 510 eV, with no spin–orbit coupling, zero-point energy or entropy. The periodic cell has 174 sites and one guest for every 0.89 nm² of the boundary, 8.4 Å from its images. Its size is fixed, and its second boundary, whose atoms are held, is 12.4 Å away. The learned potential PET-MAD proposed forms at the boundary from 142 starts. r²SCAN relaxed 7 of those forms, mostly the likeliest to be lowest. The perfect crystal, in a cell of 96 sites, was searched likewise. Throughout, the perfect crystal included, the guest replaces one Si atom. It may prefer another sort of site, which isn't compared here. A guest beside a vacancy wasn't tried, and a large one may lie lower there. Relaxations ran to 0.015 eV/Å, looser than the program's default, on 4 k-points with a Gaussian smearing of 0.25 eV. Each energy is a single point on 26 k-points, at a smearing of 0.15 eV, with a search for lower electronic states, extrapolated to no smearing. In those the program solves a few k-points and interpolates to the rest, which isn't its default, and the search's trials take a coarser mesh. The other cells' meshes are about as dense. The other methods are such single points on r²SCAN's lowest structures, scaled to their own volume of CoSi2: PBEsol (390 eV, lengths × 0.9993) and RPBE (390 eV, lengths × 1.0144). Neighbours are an element's atoms up to 1.25 times as far as its nearest. A segregation energy is a form's energy less that of the guest's lowest form in the perfect crystal, so a negative one means that the boundary binds it. Whether the guest would dissolve or precipitate isn't tested.", "known_errors": "In our tests on 6 cases in conducting compounds, twice the area moved the lowest segregation energy by 0.03 eV on average (3% of the mean size, and at most 0.05 eV), and the change in the work of separation by 0.02 eV on average (2% of the mean size, and at most 0.03 eV). Harder searches on other potentials found a form over 0.05 eV lower, in the bulk or at the boundary, in 1 of 20 random cases, and on the faces in 1 of 20. The wider cells were of NiAl, RuAl and TiN, the searches were in those, ZrN and TaN, and neither had a silicide or an antisite. ", "lab_check": "Too few measurements could be compared to pass or fail our segregation energies in conducting compounds. Against the only one, a loosely measured free energy in NiAl, r²SCAN bound the guest too strongly, by 438% of the measured size.", "clean_boundary": {"method": "r²SCAN", "crystal": "fluorite", "sigma": 5, "disorientation_deg": 36.87, "energy_J_m2": 1.29, "excess_volume_A": 0.22, "work_of_separation_J_m2": 3.41, "roomiest_hole_radius_A": 2.49, "roomiest_hole_radius_in_the_bulk_A": 2.3, "repeat_in_coincidence_cells": 2, "found_by": "A search of 6,984 trials on interatomic potentials, ranked by the learned PET-MAD, varied the grains' slide, the boundary's number of atoms and its repeat, at the crystal's composition. r²SCAN relaxed the lowest candidates, and this is the lowest of those that ended soundly, or the simplest that ties with it. Another form lies within 3% of its energy."}, "in_the_perfect_crystal": [{"form": "in place of Si", "r²SCAN": {"site_without_the_guest": {"neighbours": "4 Co at a mean 2.30 Å and 6 Si at a mean 2.66 Å", "Voronoi_volume_A3": 13.5}, "guest_to_neighbours_A": {"Co": [2.34, 2.35, 2.35, 2.35], "Si": [2.69, 2.69, 2.69, 2.69, 2.69, 2.69]}, "guest_Voronoi_volume_A3": 14.1, "largest_move_of_the_host_A": 0.05, "guest_Bader_charge_e": 1.43, "guest_Hirshfeld_moment_muB": 0.0}, "PBEsol": {"guest_Hirshfeld_moment_muB": 0.0}, "RPBE": {"guest_Hirshfeld_moment_muB": 0.0}}], "at_the_boundary": [{"form": "in place of Si, 0.7 Å from the plane", "such_places_per_nm2": 1.12, "r²SCAN": {"site_without_the_guest": {"neighbours": "3 Co at a mean 2.26 Å and 5 Si at a mean 2.59 Å", "Voronoi_volume_A3": 13.5}, "guest_off_that_site_A": 1.1, "guest_to_neighbours_A": {"Si": [2.51, 2.53, 2.57, 2.64, 2.69, 2.84, 2.9, 2.98], "Co": [2.51, 2.65, 2.74, 2.98, 3.09]}, "guest_Voronoi_volume_A3": 14.4, "largest_move_of_the_host_A": 0.6, "guest_Bader_charge_e": 1.38, "guest_Hirshfeld_moment_muB": 0.0, "segregation_energy_eV": -1.39}, "PBEsol": {"guest_Hirshfeld_moment_muB": 0.0}, "RPBE": {"guest_Hirshfeld_moment_muB": 0.0}}, {"form": "in place of Si, 1.8 Å from the plane", "such_places_per_nm2": 1.12, "r²SCAN": {"site_without_the_guest": {"neighbours": "4 Co at a mean 2.41 Å and 6 Si at a mean 2.73 Å", "Voronoi_volume_A3": 14.5}, "guest_to_neighbours_A": {"Co": [2.44, 2.5, 2.52, 2.61], "Si": [2.62, 2.66, 2.71, 2.72, 2.78, 3.02, 3.06, 3.08]}, "guest_Voronoi_volume_A3": 15.2, "largest_move_of_the_host_A": 0.19, "guest_Bader_charge_e": 1.46, "guest_Hirshfeld_moment_muB": 0.0, "segregation_energy_eV": -1.06}}, {"form": "in place of Si, 0.7 Å from the plane", "such_places_per_nm2": 1.12, "r²SCAN": {"site_without_the_guest": {"neighbours": "4 Co at a mean 2.29 Å and 3 Si at a mean 2.51 Å", "Voronoi_volume_A3": 13.7}, "guest_off_that_site_A": 1.26, "guest_to_neighbours_A": {"Si": [2.48, 2.48, 2.54, 2.66, 2.69, 2.69, 3.06], "Co": [2.53, 2.75, 2.76, 2.78, 2.91, 3.14]}, "guest_Voronoi_volume_A3": 14.2, "largest_move_of_the_host_A": 0.4, "guest_Bader_charge_e": 1.38, "guest_Hirshfeld_moment_muB": 0.0, "segregation_energy_eV": -0.95}}, {"form": "in place of Si, 1.8 Å from the plane", "such_places_per_nm2": 1.12, "r²SCAN": {"site_without_the_guest": {"neighbours": "4 Co at a mean 2.40 Å and 6 Si at a mean 2.75 Å", "Voronoi_volume_A3": 14.5}, "guest_to_neighbours_A": {"Co": [2.39, 2.45, 2.52, 2.57], "Si": [2.61, 2.67, 2.71, 2.75, 2.91, 2.98, 3.11, 3.23]}, "guest_Voronoi_volume_A3": 15.2, "largest_move_of_the_host_A": 0.16, "guest_Bader_charge_e": 1.46, "guest_Hirshfeld_moment_muB": 0.0, "segregation_energy_eV": -0.83}}, {"form": "in place of Si, 0.2 Å from the plane", "such_places_per_nm2": 1.12, "r²SCAN": {"site_without_the_guest": {"neighbours": "5 Co at a mean 2.46 Å and 5 Si at a mean 2.66 Å", "Voronoi_volume_A3": 13.6}, "guest_to_neighbours_A": {"Co": [2.41, 2.54, 2.56, 2.69, 2.78], "Si": [2.51, 2.53, 2.64, 2.68, 2.91, 3.08]}, "guest_Voronoi_volume_A3": 14.7, "largest_move_of_the_host_A": 0.31, "guest_Bader_charge_e": 1.41, "guest_Hirshfeld_moment_muB": 0.0, "segregation_energy_eV": -0.8}}, {"form": "off its site, on the plane, with one Si site (the tightest) left empty 2.4 Å away", "such_places_per_nm2": 1.12, "r²SCAN": {"site_without_the_guest": {"neighbours": "4 Co at a mean 2.26 Å and 5 Si at a mean 2.59 Å", "Voronoi_volume_A3": 12.8}, "guest_off_that_site_A": 2.38, "guest_to_neighbours_A": {"Si": [2.53, 2.53, 2.54, 2.56, 2.59, 2.6, 2.67, 2.68], "Co": [2.63, 2.83, 2.85, 2.88, 2.94, 3.0]}, "guest_Voronoi_volume_A3": 13.3, "largest_move_of_the_host_A": 0.24, "guest_Bader_charge_e": 1.37, "guest_Hirshfeld_moment_muB": 0.0, "segregation_energy_eV": -0.33}}, {"form": "off its site, on the plane, with one Si site (the roomiest) left empty 2.3 Å away", "such_places_per_nm2": 1.12, "r²SCAN": {"site_without_the_guest": {"neighbours": "1 Co at a mean 2.18 Å and 6 Si at a mean 2.53 Å", "Voronoi_volume_A3": 15.0}, "guest_off_that_site_A": 2.33, "guest_to_neighbours_A": {"Si": [2.47, 2.52, 2.57, 2.59, 2.6, 2.61, 2.65, 2.73], "Co": [2.64, 2.72, 2.86, 2.93, 2.98, 3.1]}, "guest_Voronoi_volume_A3": 13.7, "largest_move_of_the_host_A": 0.19, "guest_Bader_charge_e": 1.33, "guest_Hirshfeld_moment_muB": 0.0, "segregation_energy_eV": -0.25}}], "lowest_form": {"segregation_energy_eV": {"r²SCAN": -1.39, "PBEsol": -1.19, "RPBE": -1.1}, "agreement": "The methods agree on the sign. In r²SCAN, PBEsol and RPBE the boundary binds the guest. They span 0.29 eV, or 21% of the largest."}, "cohesion": {"method": "The cell is parted at a weak cut, though not the weakest, by 13 Å of vacuum, with a dipole correction, and relaxed. The change in the work of separation is the guest's energy on the faces less that in its lowest form at the boundary (Rice and Wang's measure), so a positive one strengthens it and a negative one embrittles it. This is ideal brittle parting, with no plasticity, and it matters only as far as the guest gathers there. r²SCAN relaxed 11 of the potential's forms on the faces.", "lab_check": "Too few measurements could be compared to pass or fail our changes to cohesion in conducting compounds. r²SCAN had the right sign for 0 of 2 guests that mechanical tests find to strengthen NiAl's boundaries, or for 2 of 2 with the guest left where the cut finds it. No other compound was checked.", "doubts": ["Some of these results are doubtful; see the notes after them."], "with_the_guest_in_its_lowest_form_on_or_just_under_either_face": {"form": "0.8 Å beneath the outermost plane of a face that ends in Co and Si, though open to the vacuum, with one Si site left empty 2.2 Å away", "r²SCAN": {"site_without_the_guest": {"neighbours": "2 Co at a mean 2.29 Å and 3 Si at a mean 2.53 Å"}, "guest_off_that_site_A": 2.17, "guest_to_neighbours_A": {"Si": [2.49, 2.52, 2.52, 2.61, 2.63, 2.66], "Co": [2.67, 2.71, 2.78, 2.8]}, "largest_move_of_the_host_A": 0.35, "guest_Bader_charge_e": 1.33, "guest_Hirshfeld_moment_muB": 0.03, "change_in_work_function_eV": -0.31}, "PBEsol": {"guest_Hirshfeld_moment_muB": 0.0}, "RPBE": {"guest_Hirshfeld_moment_muB": 0.0}}, "with_the_guest_left_where_that_cut_finds_it": {"form": "in the outermost plane of a face that ends in Co and Si, with one Si site left empty on the other face", "r²SCAN": {"site_without_the_guest": {"neighbours": "2 Co at a mean 2.25 Å and 3 Si at a mean 2.55 Å"}, "guest_to_neighbours_A": {"Si": [2.44, 2.51, 2.56, 2.58, 2.59], "Co": [2.54, 2.77, 2.8]}, "largest_move_of_the_host_A": 0.16, "guest_Bader_charge_e": 1.27, "guest_Hirshfeld_moment_muB": 0.08, "change_in_work_function_eV": -0.41, "segregation_energy_eV": -0.91}, "PBEsol": {"guest_Hirshfeld_moment_muB": 0.0}, "RPBE": {"guest_Hirshfeld_moment_muB": 0.0}, "change_in_work_of_separation_eV_per_guest": {"r²SCAN": 0.48, "PBEsol": 0.5, "RPBE": 0.51}}, "notes_on_the_results": {"doubts": ["In r²SCAN and RPBE, on the faces, the cell without the guest is magnetic, which may be an artefact.", "So its faces are metastable, and the value of a guest that disturbs them is unsure by up to about 0.6 eV."]}}, "structure": {"about": "The lowest form at the boundary, relaxed in r²SCAN, in Å, from the guest outwards. The boundary is normal to z.", "cell": [[10.631, 0.0, 0.0], [0.0, 8.405, 0.0], [0.0, 0.0, 24.816]], "atoms": "Ti 0.00 0.00 0.00; Si 1.49 -1.58 1.26; Co 0.04 -2.44 -0.61; Si -1.22 -1.80 1.29; Si -0.95 2.16 -1.01; Si -2.62 0.01 0.34; Co 2.57 0.35 0.52; Si -1.24 0.99 2.17; Co 0.15 2.50 1.10; Si 1.40 0.95 2.28; Si 1.64 2.24 -0.85; Co 0.05 -0.77 2.88; Si -1.21 -1.20 -2.45; Co -2.49 0.63 -1.72; Si 1.33 -1.31 -2.54; Co 2.59 0.42 -1.93; Si -1.20 1.24 -3.56; Co 0.24 2.88 -2.76; Si 1.40 1.17 -3.67; Si 1.33 -4.05 0.50; Co 0.04 -0.54 -4.33; Si -1.31 -4.18 0.49; Si 4.40 -0.10 -0.66; Co -2.86 3.27 -0.97; Si 4.00 -1.51 1.30; Si 1.37 -3.81 -1.91; Si -1.19 -3.84 -1.99; Si -3.99 -1.66 1.31; Si -3.94 0.96 2.20; Co 3.99 2.16 -0.82; Si -1.21 3.43 2.96; Si 4.06 0.99 2.14; Si -1.23 -2.44 3.83; Co -2.58 -3.30 2.16; Si 1.43 -2.42 3.79; Si -3.85 -1.15 -2.51; Co 2.74 -3.29 2.05; Si 1.40 3.45 2.95; Si -4.41 1.68 -0.81; Si -1.23 0.06 4.65; Si 1.41 0.06 4.65; Co -2.55 1.76 3.81; Si 4.02 -1.30 -2.70; Co 2.74 1.80 3.84; Co -2.50 -2.84 -3.50; Co 2.75 -3.01 -3.44; Si -3.82 1.26 -3.53; Si 4.10 1.30 -3.41; Si -4.00 -3.97 0.51; Si -4.01 -3.56 -1.97; Co -5.31 -2.18 -0.63; Si 1.45 -2.15 -5.18; Si -1.22 -2.16 -5.27; Si 4.10 -4.18 0.48; Co -5.15 2.61 1.26; Si -1.19 3.77 -4.40; Si 4.11 -3.92 -1.88; Si -3.91 -2.43 3.84; Si 1.47 3.75 -4.45; Si -3.92 3.44 3.00; Si 4.05 -2.45 3.81; Si -3.91 0.08 4.66; Co -5.25 -0.75 2.97; Si 4.09 3.45 2.98; Co -2.53 2.10 -5.23; Si -1.23 0.38 -6.05; Si 4.06 0.10 4.66; Si -1.22 2.60 5.48; Co 0.11 -4.12 4.63; Si 1.42 0.35 -6.03; Co 2.80 2.05 -5.20; Co -2.56 -1.60 5.49; Si 1.42 2.62 5.53; Co 2.74 -1.60 5.51; Co 0.10 0.90 6.32; Co -5.07 2.96 -2.70; Co -5.19 -0.44 -4.27; Si -3.88 -2.10 -5.20; Si 4.09 -2.13 -5.17; Si -3.83 3.80 -4.39; Si 4.13 3.73 -4.37; Co 0.11 -3.82 -6.08; Si -3.88 0.40 -6.03; Si -3.91 2.59 5.48; Si -1.22 -3.28 6.34; Si -1.21 -0.79 7.16; Si 1.42 -3.28 6.37; Si 4.13 0.37 -6.02; Si 4.07 2.62 5.52; Si 1.45 -0.74 7.22; Co -2.56 -1.30 -6.90; Co 2.78 -1.30 -6.88; Si 1.43 2.86 -6.88; Si -1.22 2.91 -6.94; Co 0.11 1.20 -7.73; Si -3.89 -3.28 6.34; Co -5.25 -4.11 4.67; Si -3.89 -0.75 7.15; Si 4.09 -3.27 6.38; Si -1.27 1.70 7.97; Co -5.23 0.93 6.35; Si 4.06 -0.74 7.19; Co -2.57 3.42 7.14; Si 1.36 1.78 8.02; Si -1.23 -2.98 -7.76; Si 1.44 -2.98 -7.74; Co 0.11 -2.42 8.09; Si -3.88 2.91 -6.91; Co 2.75 3.44 7.25; Si 4.13 2.90 -6.87; Si -1.23 -0.46 -8.59; Si 1.45 -0.47 -8.58; Co -5.20 -3.79 -6.03; Si -3.86 1.72 8.00; Si -3.87 -2.98 -7.72; Si 4.13 1.79 8.04; Si 4.10 -2.98 -7.71; Co -2.56 -0.09 8.88; Co 2.76 0.17 8.95; Si -3.87 -0.44 -8.57; Co -5.21 1.22 -7.76; Si 4.08 -0.47 -8.57; Co 0.11 -2.14 -9.45; Co 2.77 3.70 -8.52; Si -1.21 2.06 -9.42; Si 1.43 2.02 -9.41; Co -2.58 3.75 -8.64; Si -1.24 -4.11 8.77; Co -5.17 -2.39 8.07; Si 1.47 -1.54 9.70; Si 1.40 -4.20 8.97; Co -0.10 2.58 9.69; Si -1.20 -1.73 9.89; Si -3.94 2.08 -9.47; Si 4.07 2.03 -9.43; Si -3.86 -4.13 8.83; Si -1.15 0.72 10.44; Si 4.17 -4.15 8.81; Co -2.57 0.40 -10.28; Si 4.10 -1.54 9.67; Si 1.38 1.08 10.51; Co 2.76 0.32 -10.36; Si -3.83 -1.75 9.90; Co -5.17 -2.13 -9.41; Si 1.43 -3.89 -10.20; Si -1.19 -3.86 -10.26; Si -3.93 0.74 10.43; Si -1.13 -1.19 -11.13; Si 1.49 -1.41 -11.11; Co -5.10 2.60 9.77; Si 4.18 0.90 10.50; Co 2.90 -3.29 10.46; Co -2.48 -3.57 10.62; Co 0.08 2.87 -11.11; Si 4.13 -3.84 -10.08; Si -3.92 -3.86 -10.30; Co 0.17 -0.67 11.76; Co -2.58 2.29 11.29; Si -3.95 -1.22 -11.12; Si 4.08 -1.42 -11.10; Si -1.26 1.22 -11.94; Si 1.39 1.24 -11.93; Si 1.10 -2.79 11.74; Co 1.49 3.34 11.56; Si -0.75 3.70 11.71; Si 3.82 3.19 11.54; Si -3.88 1.25 -11.94; Si 4.17 1.05 -11.91; Co 2.92 -3.35 -11.87; Si -2.49 -2.89 -12.12; Co 5.28 2.95 -11.25; Co -5.16 -0.61 11.80; Si 4.70 -2.71 11.71; Si -4.31 3.85 11.66"}, "run_times": ["relaxations with the learned potential PET-MAD, which propose the guest's sites, 3 runs (96 to 174 atoms): 52 to 1,570 s each on 16 vCPUs (AMD EPYC).", "r²SCAN relaxation, 12 runs (96 to 174 atoms): 70 to 1,186 s each on 8 vCPUs (AMD EPYC, Intel Xeon).", "r²SCAN single point, with a search for lower electronic states, in the DFT code, 2 runs (96 atoms): 477 to 565 s each on 8 vCPUs (AMD EPYC).", "PBEsol stresses of the perfect crystal, for its lattice, in the DFT code (3 atoms): 6 s on 16 vCPUs (AMD EPYC).", "PBEsol single point, with a search for lower electronic states, in the DFT code, 2 runs (96 atoms): 176 to 286 s each on 8 vCPUs (AMD EPYC, Intel Xeon).", "RPBE stresses of the perfect crystal, for its lattice, in the DFT code (3 atoms): 6 s on 16 vCPUs (AMD EPYC).", "RPBE single point, with a search for lower electronic states, in the DFT code, 2 runs (96 atoms): 163 to 330 s each on 8 vCPUs (AMD EPYC, Intel Xeon).", "r²SCAN single point, with a search for lower electronic states, in the DFT code, 2 runs (174 atoms): 43 to 143 s each on one H200.", "r²SCAN single point, with a search for lower electronic states, in the DFT code, 7 runs (174 atoms): 840 to 1,237 s each on 16 vCPUs (AMD EPYC, Intel Xeon).", "PBEsol single point, with a search for lower electronic states, in the DFT code (174 atoms): 769 s on 16 vCPUs (Intel Xeon).", "PBEsol single point, with a search for lower electronic states, in the DFT code, 4 runs (174 atoms): 22 to 47 s each on one H100.", "RPBE single point, with a search for lower electronic states, in the DFT code (174 atoms): 320 s on 16 vCPUs (Intel Xeon).", "RPBE single point, with a search for lower electronic states, in the DFT code, 4 runs (174 atoms): 25 to 68 s each on one H100.", "r²SCAN relaxation (174 atoms): 28 s on one H200.", "r²SCAN relaxation, 4 runs (174 atoms): 1,130 to 2,614 s each on 16 vCPUs (Intel Xeon).", "r²SCAN relaxation, 15 runs (174 atoms): 34 to 135 s each on one H100.", "r²SCAN single point, with a search for lower electronic states, in the DFT code, 3 runs (174 atoms): 150 to 202 s each on one H100."]}